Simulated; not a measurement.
{"formula": "NbCo4Ru", "space_group": "F-43m", "property": "optical response and colour of a metal", "method": {"name": "r²SCAN", "program": "dft", "known_error": "In our tests on 21 metals, its reflectance near 633 nm missed the measured one by 4 percentage points in the median, but by 19 to 28 in copper, TiN and AuAl₂, and in an earlier test by 38 in VN."}, "notes": ["The spectrum is that of independent particles, without local fields or spin–orbit coupling. The free electrons' damping isn't calculated, but taken as 0.1 eV. The transitions between bands are smeared by 0.1 eV, and their lifetimes, which would smooth peaks and dips, are left out.", "A reflectance is a flat surface's at normal incidence, and the colour is that of its mirror reflection in daylight. They and ε are means over polarisations. The film is free-standing and has that mean ε, and the sunlight is AM1.5G. The sphere is far smaller than the wavelength, and a value for a range is a mean over photon energy. The dip is the lowest clear local minimum from 390 to 750 nm, and its place is only rough.", "These are the figures of the magnetic order that is given, and can change much with that order. The plasma energy and colour can be far off if the moments are false.", "The lowest plasmon is taken as the first energy at which ε₁ rises through zero with an ε₂ under 2, or under 5 if that zero is sharp. The strongest peak of energy loss can lie far higher. Over 8 eV ε₁ often grazes zero, so the plasmon can be many eV wide, and another zero could have counted. Its energy hasn't been tested against measurement.", "The remaining notes are on the crystal's structure and ground state.", "r²SCAN puts the magnetic metals Cr, Fe and Co too low in energy beside many of their compounds, so one that has been made can seem unstable, most of all where that element is among its competing phases.", "r²SCAN can give a metal moments that are too large, or that the real one lacks, and can choose the wrong order."], "caution": "The crystal's structure or ground state is in some doubt; see the notes after the results.", "values": {"unscreened_plasma_energy_of_free_electrons_eV": 3.15, "lowest_plasmon_eV": 9.92, "interband_onset_eV": null, "reflectance_percent": {"450 nm": 54, "550 nm": 60, "633 nm": 58, "650 nm": 59}, "permittivity_at_633_nm": {"ε1": 1.6, "ε2": 28}, "dip_in_reflectance": {"wavelength_nm": 460, "reflectance_percent": 54}, "interband_ε2": {"0.5 eV": 146, "0.75 eV": 95, "1 eV": 65, "1.25 eV": 43, "1.5 eV": 34, "2 eV": 29, "3 eV": 25, "5 eV": 8.2}, "colour_CIELAB": {"L*": 82, "a*": -4, "b*": 4, "C*": 6}, "sunlight_absorbed_by_an_opaque_piece_percent": 36, "daylight_through_a_10_nm_film_percent": 14, "absorption_of_a_small_sphere_in_water_um2_per_um3": {"400 to 700 nm": 10, "700 to 1350 nm": 3.6}, "mean_interband_ε2_from_800_to_2500_nm": 70}, "structure": {"cell": {"a": 6.664}, "sites": [["Nb", "4a", 0, 0, 0], ["Co", "16e", 0.625, 0.625, 0.625], ["Ru", "4c", 0.25, 0.25, 0.25]], "relaxed_in": "r²SCAN", "starting_structure": "a calculated one from the Alexandria database"}, "ground_state": {"method": "r²SCAN", "program": "dft", "energy_above_hull_meV_per_atom": 13, "magnetic_order": "ferromagnetic"}, "notes_on_the_results": {"notes": ["The mean ε₁ first rises through zero at 0.22 eV, but with an ε₂ of 173 that is too damped to count as a plasmon. The lowest zero that is sharp, or has little loss, is the plasmon at 9.92 eV.", "Up to 8 eV, the mean ε₂ of the transitions between bands has a local peak of 149 at 0.4 eV. It is already over 1 at 0.3 eV, the lowest energy that is looked at, so no onset is given. A clear window, in which it stays under 1 just above the plasmon, is looked for only where the plasmon lies under 5 eV.", "The absorption of a small sphere of it in water has no strong, clear peak between 0.5 and 5 eV, but rises to 53 μm² per μm³ by 5 eV. The sphere's plasmon needs ε₁ near −3.5 and a small ε₂.", "The remaining notes are on the crystal's structure and ground state.", "The ground state leaves out spin–orbit coupling, which is strong on Ru, and can change or remove the moments, and with them the order and any gap."]}, "run_times": {"this_property": ["r²SCAN single point with independent-particle optics (6 atoms, 11×11×11 k-mesh, 108 bands, k·p interpolation between the k-points, spin-polarised): 2.0 min on 4 vCPUs (AMD EPYC)."]}}